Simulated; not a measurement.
{"formula": "Cu2Co(AsO4)2", "space_group": "P-1", "property": "orbital make-up of the electronic states", "method": {"name": "r²SCAN+U (U = 3 eV on Cu and 2.3 eV on Co), with Löwdin's projections of the states", "program": "our DFT code", "known_error": "In our tests on eleven compounds of Cr to Ni, VASP's U, which acts on other orbitals than our DFT code's, gave the d states 1 to 9 points more of the valence edge, in one made the lowest empty state another band's, and moved the d states' centre up by up to 0.4 eV and the anion's p down by up to 0.6 in the five where those were compared, while another choice of orbitals often changes a share by 10 to 60% of itself."}, "notes": ["Our DFT code projects the states on free atoms' orbitals, made orthogonal by Löwdin's method, and our own script averages over energy, so counts and shares are approximate.", "A shell's centre is the mean energy of the middle 80% of its filled states, over all its element's atoms, and its marks are the means around their 10% and 90% points. Its count includes its share of the bonds, so a formally empty shell has one too.", "What a shell has below the lowest energy that is counted, as in the 2s bands of N, O and F, is left out, so its count can be short.", "Energies are from the valence-band top, and states are counted down to −12 eV, or −17 for As 4s. A shell may have gaps between its marks, so its centre is a mean and needn't be a level. Weight in a distant band can pull a mark far out, and the centre too.", "The U lowers the filled states of the shell that it acts on and raises the empty ones, so these figures depend on its size.", "The shares of the highest filled and the lowest empty state are means over any states that are degenerate with them. Those within 0.3 eV can differ, since a flatter band nearby can outweigh that state.", "The rest of the states lies in shells that aren't named, such as most elements' outer s, or in no orbital, as between the atoms. Most metals' empty p shells aren't projected on, so their neighbours' counts and shares take in part of that weight.", "The remaining notes are on the crystal's structure and ground state.", "In our tests on ten oxides and oxychlorides of divalent Cu, the gap in r²SCAN with a U missed measured ones by 0.4 eV on average, and was from 1.0 too narrow to 0.4 too wide.", "r²SCAN+U can choose the wrong magnetic order, or give one to a crystal that really has none.", "Where Cu is beyond divalent, the gap and the moments can be false: r²SCAN with a U gave both to LaCuO₃, whose films are paramagnetic metals (Wang et al., arXiv:2504.07369, 2025)."], "caution": "The crystal's structure or ground state is in some doubt; see the notes after the results.", "values": {"filled_shells": {"Cu 3d": {"electrons_per_atom": 9.2, "centre_eV": -3.47, "lower_mark_eV": -5.7, "upper_mark_eV": -1.4}, "Co 3d": {"electrons_per_atom": 7.2, "centre_eV": -2.76, "lower_mark_eV": -5.4, "upper_mark_eV": -0.5}, "As 4s": {"electrons_per_atom": 0.5, "centre_eV": -9.25, "lower_mark_eV": -9.6, "upper_mark_eV": -6.4}, "As 4p": {"electrons_per_atom": 1.2, "centre_eV": -5.4, "lower_mark_eV": -6.7, "upper_mark_eV": -2.5}, "O 2p": {"electrons_per_atom": 5.0, "centre_eV": -3.26, "lower_mark_eV": -6.8, "upper_mark_eV": -1.0}}, "shares_within_0.3_eV_of_the_valence_band_top_percent": {"O 2p": 61, "Co 3d": 25, "Cu 3d": 9, "As 4p": 1, "the rest": 3}, "shares_within_0.3_eV_of_the_conduction_band_bottom_percent": {"Cu 3d": 69, "O 2p": 23, "As 4p": 1, "As 4s": 1, "the rest": 6}, "shares_of_the_highest_filled_state_percent": {"O 2p": 65, "Co 3d": 22, "Cu 3d": 9, "As 4p": 1, "the rest": 2}, "shares_of_the_lowest_empty_state_percent": {"Cu 3d": 68, "O 2p": 22, "As 4s": 2, "As 4p": 1, "the rest": 7}}, "structure": {"cell": {"a": 5.115, "b": 5.421, "c": 6.342, "alpha": 71.51, "beta": 86.19, "gamma": 67.83}, "sites": [["Cu", "2i", 0.2753, 0.2148, 0.3222], ["Co", "1a", 0, 0, 0], ["As", "2i", 0.3583, 0.363, 0.778], ["O", "2i", 0.1354, 0.6879, 0.6494], ["O", "2i", 0.2298, 0.2147, 0.0219], ["O", "2i", 0.3194, 0.6388, 0.176], ["O", "2i", 0.3706, 0.1396, 0.6332]], "relaxed_in": "r²SCAN+U (U = 3 eV on Cu and 2.3 eV on Co)", "starting_structure": "a calculated one from the Open Quantum Materials Database"}, "ground_state": {"method": "r²SCAN+U", "program": "our DFT code", "energy_above_hull_meV_per_atom": 30, "magnetic_order": "antiferromagnetic"}, "notes_on_the_results": {"notes": ["The remaining notes are on the crystal's structure and ground state.", "The electrons with a U may settle in several states, and this is the lowest that a search found in this cell."]}, "run_times": {"this_property": ["Our DFT code, r²SCAN+U single point with density of states (26 atoms, 90 k-points, 660-point k-mesh for the density of states, spin-polarised): 2.4 min on 16 vCPUs (AMD EPYC)."]}}